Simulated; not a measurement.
{"formula": "K2TmSbTe4", "space_group": "P2/m", "property": "effective masses", "method": {"name": "r²SCAN+rVV10 without spin–orbit coupling or phonons, as the bare bands' conductivity masses, averaged over each edge's carriers at 300 K", "program": "Our DFT code and BoltzTraP2 26.3.1", "known_error": "We have no test with 4f electrons in the core, and in our tests against HSE06 with spin–orbit coupling, r²SCAN's mean masses were 8% off for the electrons of 12 semiconductors and 13% off for the holes of nine, which were mostly too light."}, "notes": ["A carrier's mass is the harmonic mean over directions.", "The distance to the next band is the least at one k-point, among the states within 0.1 eV of the edge.", "Spin–orbit coupling on its heavy atoms can change the masses markedly.", "Real 4f levels, which are left out, can lie within the gap, and then take the place of a band edge.", "Coordinates of k are in the reciprocal axes of the conventional cell.", "The remaining notes are on the crystal's structure and ground state.", "Tm is calculated as trivalent, with its 4f electrons held in the core, so their moment and levels are left out. Its PAW file is pslibrary's, regenerated with an added f projector that was set by agreement with VASP.", "Tm's empty 4f level may really lie below the conduction band, and narrow the gap.", "The gap in r²SCAN+rVV10 is typically 20 to 30% too narrow, by our tests.", "With spin–orbit coupling a gap in r²SCAN+rVV10 is usually too narrow, so it needn't be nearer the real one than the gap without.", "The ground state's values with spin–orbit coupling are our DFT code's without it, plus the changes that VASP finds in r²SCAN, since our DFT code can't add it with our PAW files that hold 4f electrons in the core."], "caution": "The crystal's structure or ground state is in some doubt; see the notes after the results.", "structure": {"cell": {"a": 7.728, "b": 4.425, "c": 8.481, "beta": 107.36}, "sites": [["K", "1a", 0, 0, 0], ["K", "1e", 0.5, 0.5, 0], ["Tm", "1f", 0, 0.5, 0.5], ["Sb", "1g", 0.5, 0, 0.5], ["Te", "2m", 0.2337, 0, 0.7074], ["Te", "2n", 0.2608, 0.5, 0.2916]], "relaxed_in": "r²SCAN+rVV10", "starting_structure": "a calculated one from the Alexandria database"}, "values": {"electron_mass_mₑ": 0.26, "electron_masses_by_direction_mₑ": {"along b": 0.15, "at 3° from a": 0.29, "at 3° from the normal to the ab plane": 0.65}, "electron_density_of_states_mass_mₑ": 0.32, "effective_density_of_conduction_states_at_300_K_per_cm3": 4.5e+18, "conduction_bottom_at": "zone-boundary point k = (0.5, 0, 0)", "distance_to_the_next_conduction_band_eV": 0.66, "hole_mass_mₑ": 0.93, "hole_masses_by_direction_mₑ": {"along a": 0.47, "along b": 1.0, "normal to the ab plane": 10}, "hole_density_of_states_mass_mₑ": 3.2, "effective_density_of_valence_states_at_300_K_per_cm3": 1.4e+20, "valence_top_at": "zone-boundary point k = (0, 0.5, 0)", "distance_to_the_next_valence_band_eV": 0.26}, "ground_state": {"method": "r²SCAN+rVV10", "program": "our DFT code", "energy_above_hull_meV_per_atom": 1, "magnetic_order_without_4f_moments": "none"}, "notes_on_the_results": {"notes": ["The remaining notes are on the crystal's structure and ground state.", "The ground state's band edges weren't searched for again with spin–orbit coupling, so its gap with that may be too wide."]}, "run_times": {"this_property": ["Our DFT code, r²SCAN+rVV10 single point with band energies, 6 runs (8 atoms, 32 k-points): from 4 s (bands at 63 k-points) to 18 s (bands at 320 k-points) on 16 vCPUs, summing to 61 s.", "BoltzTraP2, band interpolation and Boltzmann transport (8 atoms, 3 bands, 631 irreducible k-points): 41 s on 4 vCPUs (AMD EPYC).", "Together these used 19 vCPU-minutes."]}}